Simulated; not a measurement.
{"series": "on bare monoclinic HfO₂(-111): a precursor of Si dissociates at its bond to NMe₂", "what_changes": "the rest of the precursor", "about": "These values are gathered from the members' own records, and the series may have further members that aren't given here. A pair of members is compared in the methods that have both. The methods disagree on it if two put it in opposite orders, each by more than any stated margin, and it's otherwise too close to tell if one is within that margin. Signs are counted likewise. A percentage is null where the mean size is within the margin. Agreement between methods doesn't show that they're right.", "quantities": [{"quantity": "the barrier from the lowest earlier minimum on the surface to the saddle, in eV", "methods_and_checks": ["Plane-wave PAW DFT on slabs in the DFT code, with no zero-point terms. A learned potential proposed the structures, r²SCAN+rVV10 converged them, and any other method is a single point on those. This sort of step missed our check against measurements. Against 2 measured activation energies of water's and methanol's sticking on Si(001), with zero-point terms added, r²SCAN+rVV10 was off by 0.45 eV on average (123% of their mean size), and too low in each. On the same structures the error was 0.27 eV (74%) in HSE06-D3(BJ), 0.33 eV (92%) in rev-vdW-DF2, 0.15 eV (40%) in RPBE. An apparent activation energy of sticking is only a rough measure of the saddle's energy from the gas. No precursor was checked. RPBE has no dispersion term, so can put a state that dispersion binds, as it does a large adsorbed molecule, far too high. The methods' agreement is therefore also counted without it."], "members": [{"member": "SiH(NMe₂)₃", "note": "No saddle was found, and the barrier is unknown."}, {"member": "SiMe₂(NMe₂)₂", "r²SCAN+rVV10": 0.48, "HSE06-D3(BJ)": 0.48, "rev-vdW-DF2": 0.44, "RPBE": 0.59, "ωB97M-V": 0.48}, {"member": "SiMe₃(NMe₂)", "r²SCAN+rVV10": 0.44, "HSE06-D3(BJ)": 0.38, "rev-vdW-DF2": 0.51, "RPBE": 0.81, "ωB97M-V": 0.44}], "agreement": {"margin": 0.03, "all methods but RPBE": {"on_each_member's_sign": {"agree": 2, "disagree": 0}, "on_each_pair's_order": {"agree": 0, "disagree": 1}}, "all methods": {"on_each_member's_sign": {"agree": 2, "disagree": 0}, "on_each_pair's_order": {"agree": 0, "disagree": 1}}, "HSE06-D3(BJ) against r²SCAN+rVV10": {"on_each_member's_sign": {"agree": 2, "disagree": 0}, "on_each_pair's_order": {"agree": 1, "disagree": 0}, "mean_difference": -0.03, "mean_absolute_difference_as_percent_of_the_mean_size": 6.5, "mean_absolute_difference_in_changes_between_members_as_percent_of_their_mean_size": 150.0}, "rev-vdW-DF2 against r²SCAN+rVV10": {"on_each_member's_sign": {"agree": 2, "disagree": 0}, "on_each_pair's_order": {"agree": 0, "disagree": 1}, "mean_difference": 0.015, "mean_absolute_difference_as_percent_of_the_mean_size": 12.0, "mean_absolute_difference_in_changes_between_members_as_percent_of_their_mean_size": 275.0}, "ωB97M-V against r²SCAN+rVV10": {"on_each_member's_sign": {"agree": 2, "disagree": 0}, "on_each_pair's_order": {"agree": 1, "disagree": 0}, "mean_difference": 0.0, "mean_absolute_difference_as_percent_of_the_mean_size": 0.0, "mean_absolute_difference_in_changes_between_members_as_percent_of_their_mean_size": 0.0}, "RPBE against r²SCAN+rVV10": {"on_each_member's_sign": {"agree": 2, "disagree": 0}, "on_each_pair's_order": {"agree": 0, "disagree": 1}, "mean_difference": 0.24, "mean_absolute_difference_as_percent_of_the_mean_size": 52.2, "mean_absolute_difference_in_changes_between_members_as_percent_of_their_mean_size": 650.0}}}, {"quantity": "the largest rise on the whole way from the reactants to the products, any desorption included, in eV", "methods_and_checks": ["Plane-wave PAW DFT on slabs in the DFT code, with no zero-point terms. A learned potential proposed the structures, r²SCAN+rVV10 converged them, and any other method is a single point on those. This sort of step missed our check against measurements. Against 2 measured activation energies of water's and methanol's sticking on Si(001), with zero-point terms added, r²SCAN+rVV10 was off by 0.45 eV on average (123% of their mean size), and too low in each. On the same structures the error was 0.27 eV (74%) in HSE06-D3(BJ), 0.33 eV (92%) in rev-vdW-DF2, 0.15 eV (40%) in RPBE. An apparent activation energy of sticking is only a rough measure of the saddle's energy from the gas. No precursor was checked. RPBE has no dispersion term, so can put a state that dispersion binds, as it does a large adsorbed molecule, far too high. The methods' agreement is therefore also counted without it."], "members": [{"member": "SiH(NMe₂)₃", "note": "No saddle was found, and the barrier is unknown."}, {"member": "SiMe₂(NMe₂)₂", "r²SCAN+rVV10": 0.48, "HSE06-D3(BJ)": 0.48, "rev-vdW-DF2": 0.44, "RPBE": 1.12, "ωB97M-V": 0.48}, {"member": "SiMe₃(NMe₂)", "r²SCAN+rVV10": 0.44, "HSE06-D3(BJ)": 0.38, "rev-vdW-DF2": 0.51, "RPBE": 1.11, "ωB97M-V": 0.44}], "agreement": {"margin": 0.03, "all methods but RPBE": {"on_each_member's_sign": {"agree": 2, "disagree": 0}, "on_each_pair's_order": {"agree": 0, "disagree": 1}}, "all methods": {"on_each_member's_sign": {"agree": 2, "disagree": 0}, "on_each_pair's_order": {"agree": 0, "disagree": 1}}, "HSE06-D3(BJ) against r²SCAN+rVV10": {"on_each_member's_sign": {"agree": 2, "disagree": 0}, "on_each_pair's_order": {"agree": 1, "disagree": 0}, "mean_difference": -0.03, "mean_absolute_difference_as_percent_of_the_mean_size": 6.5, "mean_absolute_difference_in_changes_between_members_as_percent_of_their_mean_size": 150.0}, "rev-vdW-DF2 against r²SCAN+rVV10": {"on_each_member's_sign": {"agree": 2, "disagree": 0}, "on_each_pair's_order": {"agree": 0, "disagree": 1}, "mean_difference": 0.015, "mean_absolute_difference_as_percent_of_the_mean_size": 12.0, "mean_absolute_difference_in_changes_between_members_as_percent_of_their_mean_size": 275.0}, "ωB97M-V against r²SCAN+rVV10": {"on_each_member's_sign": {"agree": 2, "disagree": 0}, "on_each_pair's_order": {"agree": 1, "disagree": 0}, "mean_difference": 0.0, "mean_absolute_difference_as_percent_of_the_mean_size": 0.0, "mean_absolute_difference_in_changes_between_members_as_percent_of_their_mean_size": 0.0}, "RPBE against r²SCAN+rVV10": {"on_each_member's_sign": {"agree": 2, "disagree": 0}, "on_each_pair's_order": {"agree": 0, "disagree": 0, "too_close_to_tell": 1}, "mean_difference": 0.655, "mean_absolute_difference_as_percent_of_the_mean_size": 142.4, "mean_absolute_difference_in_changes_between_members_as_percent_of_their_mean_size": 75.0}}}, {"quantity": "the saddle's energy from the gas, in eV", "methods_and_checks": ["Plane-wave PAW DFT on slabs in the DFT code, with no zero-point terms. A learned potential proposed the structures, r²SCAN+rVV10 converged them, and any other method is a single point on those. This sort of step missed our check against measurements. Against 2 measured activation energies of water's and methanol's sticking on Si(001), with zero-point terms added, r²SCAN+rVV10 was off by 0.45 eV on average (123% of their mean size), and too low in each. On the same structures the error was 0.27 eV (74%) in HSE06-D3(BJ), 0.33 eV (92%) in rev-vdW-DF2, 0.15 eV (40%) in RPBE. An apparent activation energy of sticking is only a rough measure of the saddle's energy from the gas. No precursor was checked. RPBE has no dispersion term, so can put a state that dispersion binds, as it does a large adsorbed molecule, far too high. The methods' agreement is therefore also counted without it."], "members": [{"member": "SiH(NMe₂)₃", "note": "No saddle was found, and the barrier is unknown."}, {"member": "SiMe₂(NMe₂)₂", "r²SCAN+rVV10": -1.49, "HSE06-D3(BJ)": -1.57, "rev-vdW-DF2": -1.16, "RPBE": 1.12, "ωB97M-V": -1.69}, {"member": "SiMe₃(NMe₂)", "r²SCAN+rVV10": -0.97, "HSE06-D3(BJ)": -1.11, "rev-vdW-DF2": -0.63, "RPBE": 1.11, "ωB97M-V": -1.07}], "agreement": {"margin": 0.03, "all methods but RPBE": {"on_each_member's_sign": {"agree": 2, "disagree": 0}, "on_each_pair's_order": {"agree": 1, "disagree": 0}}, "all methods": {"on_each_member's_sign": {"agree": 0, "disagree": 2}, "on_each_pair's_order": {"agree": 0, "disagree": 0, "too_close_to_tell": 1}}, "HSE06-D3(BJ) against r²SCAN+rVV10": {"on_each_member's_sign": {"agree": 2, "disagree": 0}, "on_each_pair's_order": {"agree": 1, "disagree": 0}, "mean_difference": -0.11, "mean_absolute_difference_as_percent_of_the_mean_size": 8.9, "mean_absolute_difference_in_changes_between_members_as_percent_of_their_mean_size": 11.5}, "rev-vdW-DF2 against r²SCAN+rVV10": {"on_each_member's_sign": {"agree": 2, "disagree": 0}, "on_each_pair's_order": {"agree": 1, "disagree": 0}, "mean_difference": 0.335, "mean_absolute_difference_as_percent_of_the_mean_size": 27.2, "mean_absolute_difference_in_changes_between_members_as_percent_of_their_mean_size": 1.9}, "ωB97M-V against r²SCAN+rVV10": {"on_each_member's_sign": {"agree": 2, "disagree": 0}, "on_each_pair's_order": {"agree": 1, "disagree": 0}, "mean_difference": -0.15, "mean_absolute_difference_as_percent_of_the_mean_size": 12.2, "mean_absolute_difference_in_changes_between_members_as_percent_of_their_mean_size": 19.2}, "RPBE against r²SCAN+rVV10": {"on_each_member's_sign": {"agree": 0, "disagree": 2}, "on_each_pair's_order": {"agree": 0, "disagree": 0, "too_close_to_tell": 1}, "mean_difference": 2.35, "mean_absolute_difference_as_percent_of_the_mean_size": 190.7, "mean_absolute_difference_in_changes_between_members_as_percent_of_their_mean_size": 101.9}}}, {"quantity": "the adsorption energy, in eV", "methods_and_checks": ["Plane-wave PAW DFT on slabs in the DFT code, with no zero-point terms. A learned potential proposed the structures, r²SCAN+rVV10 converged them, and any other method is a single point on those. This sort of step missed our check against measurements. Against 2 measured activation energies of water's and methanol's sticking on Si(001), with zero-point terms added, r²SCAN+rVV10 was off by 0.45 eV on average (123% of their mean size), and too low in each. On the same structures the error was 0.27 eV (74%) in HSE06-D3(BJ), 0.33 eV (92%) in rev-vdW-DF2, 0.15 eV (40%) in RPBE. An apparent activation energy of sticking is only a rough measure of the saddle's energy from the gas. No precursor was checked. RPBE has no dispersion term, so can put a state that dispersion binds, as it does a large adsorbed molecule, far too high. The methods' agreement is therefore also counted without it."], "members": [{"member": "SiH(NMe₂)₃", "r²SCAN+rVV10": -1.98, "HSE06-D3(BJ)": -2.17, "rev-vdW-DF2": -1.53, "RPBE": 0.75, "ωB97M-V": -2.1}, {"member": "SiMe₂(NMe₂)₂", "r²SCAN+rVV10": -1.97, "HSE06-D3(BJ)": -2.05, "rev-vdW-DF2": -1.6, "RPBE": 0.53, "ωB97M-V": -2.17}, {"member": "SiMe₃(NMe₂)", "r²SCAN+rVV10": -1.4, "HSE06-D3(BJ)": -1.48, "rev-vdW-DF2": -1.13, "RPBE": 0.31, "ωB97M-V": -1.51}], "agreement": {"margin": 0.03, "all methods but RPBE": {"on_each_member's_sign": {"agree": 3, "disagree": 0}, "on_each_pair's_order": {"agree": 2, "disagree": 1}}, "all methods": {"on_each_member's_sign": {"agree": 0, "disagree": 3}, "on_each_pair's_order": {"agree": 0, "disagree": 3}}, "HSE06-D3(BJ) against r²SCAN+rVV10": {"on_each_member's_sign": {"agree": 3, "disagree": 0}, "on_each_pair's_order": {"agree": 2, "disagree": 0, "too_close_to_tell": 1}, "mean_difference": -0.117, "mean_absolute_difference_as_percent_of_the_mean_size": 6.5, "mean_absolute_difference_in_changes_between_members_as_percent_of_their_mean_size": 19.0}, "rev-vdW-DF2 against r²SCAN+rVV10": {"on_each_member's_sign": {"agree": 3, "disagree": 0}, "on_each_pair's_order": {"agree": 2, "disagree": 0, "too_close_to_tell": 1}, "mean_difference": 0.363, "mean_absolute_difference_as_percent_of_the_mean_size": 20.4, "mean_absolute_difference_in_changes_between_members_as_percent_of_their_mean_size": 31.0}, "ωB97M-V against r²SCAN+rVV10": {"on_each_member's_sign": {"agree": 3, "disagree": 0}, "on_each_pair's_order": {"agree": 2, "disagree": 0, "too_close_to_tell": 1}, "mean_difference": -0.143, "mean_absolute_difference_as_percent_of_the_mean_size": 8.0, "mean_absolute_difference_in_changes_between_members_as_percent_of_their_mean_size": 15.5}, "RPBE against r²SCAN+rVV10": {"on_each_member's_sign": {"agree": 0, "disagree": 3}, "on_each_pair's_order": {"agree": 0, "disagree": 2, "too_close_to_tell": 1}, "mean_difference": 2.31, "mean_absolute_difference_as_percent_of_the_mean_size": 129.7, "mean_absolute_difference_in_changes_between_members_as_percent_of_their_mean_size": 175.9}}}, {"quantity": "the reaction energy, in eV", "methods_and_checks": ["Plane-wave PAW DFT on slabs in the DFT code, with no zero-point terms. A learned potential proposed the structures, r²SCAN+rVV10 converged them, and any other method is a single point on those. This sort of step missed our check against measurements. Against 2 measured activation energies of water's and methanol's sticking on Si(001), with zero-point terms added, r²SCAN+rVV10 was off by 0.45 eV on average (123% of their mean size), and too low in each. On the same structures the error was 0.27 eV (74%) in HSE06-D3(BJ), 0.33 eV (92%) in rev-vdW-DF2, 0.15 eV (40%) in RPBE. An apparent activation energy of sticking is only a rough measure of the saddle's energy from the gas. No precursor was checked. RPBE has no dispersion term, so can put a state that dispersion binds, as it does a large adsorbed molecule, far too high. The methods' agreement is therefore also counted without it."], "members": [{"member": "SiH(NMe₂)₃", "r²SCAN+rVV10": -2.77, "HSE06-D3(BJ)": -2.89, "rev-vdW-DF2": -2.29, "RPBE": -0.06, "ωB97M-V": -2.96}, {"member": "SiMe₂(NMe₂)₂", "r²SCAN+rVV10": -2.56, "HSE06-D3(BJ)": -2.75, "rev-vdW-DF2": -2.17, "RPBE": -0.34, "ωB97M-V": -2.7}, {"member": "SiMe₃(NMe₂)", "r²SCAN+rVV10": -1.93, "HSE06-D3(BJ)": -2.07, "rev-vdW-DF2": -1.54, "RPBE": 0.27, "ωB97M-V": -2.1}], "agreement": {"margin": 0.03, "all methods but RPBE": {"on_each_member's_sign": {"agree": 3, "disagree": 0}, "on_each_pair's_order": {"agree": 3, "disagree": 0}}, "all methods": {"on_each_member's_sign": {"agree": 2, "disagree": 1}, "on_each_pair's_order": {"agree": 2, "disagree": 1}}, "HSE06-D3(BJ) against r²SCAN+rVV10": {"on_each_member's_sign": {"agree": 3, "disagree": 0}, "on_each_pair's_order": {"agree": 3, "disagree": 0}, "mean_difference": -0.15, "mean_absolute_difference_as_percent_of_the_mean_size": 6.2, "mean_absolute_difference_in_changes_between_members_as_percent_of_their_mean_size": 8.3}, "rev-vdW-DF2 against r²SCAN+rVV10": {"on_each_member's_sign": {"agree": 3, "disagree": 0}, "on_each_pair's_order": {"agree": 3, "disagree": 0}, "mean_difference": 0.42, "mean_absolute_difference_as_percent_of_the_mean_size": 17.4, "mean_absolute_difference_in_changes_between_members_as_percent_of_their_mean_size": 10.7}, "ωB97M-V against r²SCAN+rVV10": {"on_each_member's_sign": {"agree": 3, "disagree": 0}, "on_each_pair's_order": {"agree": 3, "disagree": 0}, "mean_difference": -0.167, "mean_absolute_difference_as_percent_of_the_mean_size": 6.9, "mean_absolute_difference_in_changes_between_members_as_percent_of_their_mean_size": 6.0}, "RPBE against r²SCAN+rVV10": {"on_each_member's_sign": {"agree": 2, "disagree": 1}, "on_each_pair's_order": {"agree": 2, "disagree": 1}, "mean_difference": 2.38, "mean_absolute_difference_as_percent_of_the_mean_size": 98.2, "mean_absolute_difference_in_changes_between_members_as_percent_of_their_mean_size": 60.7}}}]}